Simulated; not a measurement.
{"formula": "Be4TeO7", "space_group": "F-43m", "property": "Seebeck coefficient against doping and temperature", "of": {"carriers": "holes"}, "method": {"name": "Boltzmann equation at a constant relaxation time, on r²SCAN's bands with spin–orbit coupling", "program": "The DFT code and BoltzTraP2 26.3.1", "known_error": "In our only tests with gaps over 1 eV in r²SCAN, on three oxides and TiCoSb, whose gaps reach 2.2 eV, it fell short of all 14 measured coefficients, typically by a third."}, "notes": ["BoltzTraP2 interpolated the bands from 48 k-points that symmetry leaves distinct, and misses further points near the edges by about 1 meV.", "Each mass is that of one parabolic band with as many holes and the same conductivity or Seebeck coefficient.", "While one sign of carrier conducts, the coefficient depends on how the relaxation time changes with energy, and not on its length. The second set of values has scattering in proportion to the density of states, which in doped crystals missed measurements by more, nearly always falling short, and sometimes had the wrong sign.", "Doping only moves the Fermi level in the static crystal's bands, which is crude at 10²¹ per cm³. Phonon drag and polarons are left out, and whether the crystal can be so doped or so heated isn't calculated.", "The remaining notes are on the crystal's structure and ground state.", "The gap in r²SCAN is typically 20 to 30% too narrow, by our tests."], "caution": "Some of these results are doubtful; see the notes after them.", "structure": {"cell": {"a": 7.581}, "sites": [["Be", "16e", 0.373, 0.373, 0.373], ["Te", "4a", 0, 0, 0], ["O", "4c", 0.25, 0.25, 0.25], ["O", "24f", 0.2533, 0, 0]], "relaxed_in": "r²SCAN", "starting_structure": "a measured one from the Crystallography Open Database"}, "values": {"net_doping_per_cm3": [1e+18, 1e+19, 1e+20, 1e+21], "seebeck_coefficient_microvolt_per_K": {"300 K": [735, 537, 341, 162], "600 K": [816, 618, 420, 225], "900 K": [853, 655, 457, 259]}, "seebeck_coefficient_with_scattering_by_density_of_states_microvolt_per_K": {"300 K": [659, 461, 268, 106], "600 K": [769, 571, 374, 189], "900 K": [836, 638, 441, 250]}, "conductivity_over_relaxation_time_1e18_per_ohm_m_s": {"300 K": [0.011, 0.11, 1.1, 10], "600 K": [0.0089, 0.089, 0.88, 8.5], "900 K": [0.0073, 0.073, 0.72, 7.0]}, "fermi_level_below_the_valence_band_top_eV": {"300 K": [-0.15, -0.09, -0.03, 0.05], "600 K": [-0.37, -0.25, -0.13, 0.0], "900 K": [-0.6, -0.43, -0.25, -0.06]}, "conductivity_mass_in_electron_masses": {"300 K": [2.6, 2.6, 2.6, 2.8], "600 K": [3.2, 3.2, 3.2, 3.3], "900 K": [3.9, 3.9, 3.9, 4.0]}, "seebeck_mass_in_electron_masses": {"300 K": [6.5, 6.5, 6.5, 6.8], "600 K": [6.1, 6.1, 6.1, 5.9], "900 K": [5.4, 5.4, 5.4, 5.3]}, "highest_power_factor_over_relaxation_time_1e10_W_per_m_K2_s": {"300 K": 27, "600 K": 43, "900 K": 47}, "doping_at_that_power_factor_per_cm3": {"300 K": 1e+21, "600 K": 1e+21, "900 K": 1e+21}, "seebeck_coefficient_at_that_power_factor_microvolt_per_K": {"300 K": 162, "600 K": 225, "900 K": 259}, "gap_of_these_bands_eV": 2.39}, "ground_state": {"method": "r²SCAN", "program": "dft", "energy_above_hull_meV_per_atom": 0, "magnetic_order": "none"}, "notes_on_the_results": {"notes": ["The bands have a gap of 2.39 eV, against a gap of 2.39 eV without spin–orbit coupling.", "Within 0.3 eV of their top, the valence bands have maxima at Γ (one valley, shared by 3 bands).", "The highest power factor is sought among the dopings of 10¹⁷ to 10²¹ per cm³ that give the coefficient the carriers' own sign, and leave the Fermi level within 0.5 eV of the gap. At 300, 600 and 900 K it is still rising at one of those limits."]}, "run_times": {"this_property": ["r²SCAN+SOC single point with band energies, 2 runs (12 atoms, 5×5×5 k-mesh): 6 s (bands at 20 k-points) and 7 s (bands at 46 k-points) on 16 vCPUs (AMD EPYC).", "r²SCAN+SOC single point with band energies (12 atoms, 5×5×5 k-mesh, bands at 10 k-points): 8 s on 4 vCPUs (AMD EPYC).", "BoltzTraP2, band interpolation and Boltzmann transport (12 atoms, 14 bands, 48 irreducible k-points): 8 s on 4 vCPUs (AMD EPYC).", "BoltzTraP2, band interpolation and search for valleys (12 atoms, 14 bands, 48 irreducible k-points): 3 s on 4 vCPUs (AMD EPYC).", "Together these used 4.7 vCPU-minutes."]}}